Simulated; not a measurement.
{"material": "amorphous Sn₇₁Zr₂₉ oxide", "nominal_atomic_percent": {"O": 66.67, "Sn": 23.67, "Zr": 9.67}, "how_its_cells_were_made": "The learned potential PET-MAD-S 1.6 cooled 6 melts of about 102 atoms (starting temperature 3700 to 4300 K) at 81 to 280 K/ps, with its pressure corrected to DFT's, to 45% of their starting temperature, and then to 300 K in a few ps. VASP, in r²SCAN+rVV10 without spin, then relaxed each glass's atoms and volume at 0 K. Springs kept the hot anions from pairing. So fast a quench leaves more disorder than a real glass has, and the composition may really crystallise or unmix.", "cell": "Number 5 of 6. One cell's values scatter about the glass's.", "atoms_in_the_cell": {"O": 68, "Sn": 24, "Zr": 10}, "structure": {"method": "A learned potential's quench, last relaxed in r²SCAN+rVV10 by our DFT code.", "cubic_cell_side_angstrom": 11.028, "positions_angstrom": {"O": [[4.22, 5.76, 8.59], [4.38, 1.24, 3.28], [7.54, 9.54, 6.69], [4.48, 9.29, 2.27], [0.63, 0.9, 0.22], [0.69, 3.98, 7.42], [0.3, 5.69, 1.96], [9.22, 9.41, 4.67], [3.07, 10.05, 0.03], [8.34, 6.64, 1.74], [2.01, 7.94, 1.47], [3.99, 4.49, 5.15], [6.25, 4.89, 10.75], [6.99, 5.48, 8.3], [6.15, 8.06, 4.25], [0.22, 8.49, 7.13], [1.2, 5.5, 4.35], [1.37, 2.58, 2.35], [9.41, 9.94, 8.45], [2.65, 4.13, 10.41], [7.12, 7.95, 10.21], [6.86, 0.56, 7.89], [7.34, 5.59, 3.69], [5.46, 10.46, 5.29], [8.2, 10.21, 10.62], [10.12, 7.5, 10.94], [8.72, 4.72, 10.93], [2.54, 2.17, 5.09], [2.15, 10.91, 2.35], [2.49, 8.64, 8.42], [0.07, 3.43, 0.13], [5.43, 10.51, 9.67], [5.68, 3.89, 2.9], [10.81, 9.23, 2.22], [0.18, 3.09, 5.03], [8.0, 9.12, 2.36], [8.96, 3.8, 8.08], [9.07, 1.05, 6.25], [2.94, 10.64, 4.85], [9.42, 3.74, 2.55], [5.74, 8.23, 8.24], [5.83, 5.95, 5.96], [8.75, 1.86, 10.02], [6.07, 0.37, 1.58], [4.38, 7.6, 10.61], [7.36, 2.69, 1.53], [10.89, 1.33, 8.15], [5.93, 3.19, 8.0], [9.26, 4.5, 5.69], [0.34, 9.63, 10.11], [9.21, 0.67, 1.33], [0.79, 6.14, 9.63], [4.15, 8.15, 6.1], [7.71, 0.69, 3.84], [3.18, 3.61, 7.44], [8.11, 7.18, 5.9], [0.49, 10.98, 5.59], [9.32, 6.93, 8.45], [3.7, 6.94, 3.5], [5.98, 2.07, 5.31], [3.89, 0.75, 7.47], [2.1, 6.02, 6.93], [1.89, 8.35, 4.57], [3.68, 1.65, 0.26], [5.54, 6.25, 1.86], [10.05, 6.88, 3.96], [10.61, 0.98, 3.34], [6.21, 2.12, 10.23]], "Sn": [[4.01, 7.47, 1.55], [8.64, 5.69, 7.13], [5.22, 1.41, 8.7], [10.87, 7.96, 9.06], [7.45, 1.01, 0.34], [10.19, 2.74, 6.83], [4.06, 0.16, 1.53], [8.12, 7.49, 3.78], [6.24, 1.97, 3.12], [5.81, 6.49, 9.62], [6.23, 7.95, 6.27], [4.89, 4.59, 7.06], [4.17, 1.07, 5.47], [1.99, 2.61, 0.41], [3.96, 9.22, 9.47], [9.28, 10.54, 3.04], [1.44, 0.86, 4.05], [8.43, 8.28, 0.61], [5.25, 5.6, 3.94], [10.56, 5.44, 0.16], [7.18, 0.44, 5.84], [2.15, 4.9, 8.68], [10.44, 2.25, 1.73], [1.21, 9.86, 0.89]], "Zr": [[1.96, 4.1, 5.69], [10.34, 4.77, 3.96], [2.15, 7.92, 6.55], [7.54, 3.66, 9.53], [10.06, 10.1, 6.39], [0.88, 7.31, 3.14], [4.09, 9.07, 4.29], [10.21, 0.45, 9.69], [7.22, 4.85, 1.62], [7.29, 9.68, 8.77]]}}, "density": {"method": "The volume that VASP's r²SCAN+rVV10 gave after the learned potential's quench.", "known_error": "It was 4% from the measured density (root mean square) in 45 oxide glasses and dense films.", "g_per_cm3": 6.0}, "thermal_conductivity": {"method": "Calculated by the harmonic theory of Allen and Feldman, in r²SCAN+rVV10 without spin, by our plane-wave PAW DFT code. That relaxed the cell's atoms again at its volume, to 0.003 eV/Å, and found its force constants by perturbation theory, at 500 eV and Γ. They were interpolated to 4×4×4 wavevectors, with the long-ranged forces of the Born charges. A mode's diffusivity sums its couplings to the others by the heat flux, and we gave that sum's delta function a Gaussian's standard deviation of 1.1 meV, which is four spacings of the lower half of the modes. The modes have Bose–Einstein statistics, and the structure is frozen at every temperature. Anharmonicity, the long free paths of sound waves, any electrons' heat and a film's interfaces are left out.", "known_error": "It usually reads low, and it failed its check on films. For about 55 bulk oxide glasses at room temperature, it gave a median 0.8 of the measured value, and 0.65 to 1.1 for eight in ten. About a quarter of those were measured as diffusivities, which we multiplied by our own heat capacities. For 19 oxide and nitride films the median was 0.8 too, but that range was 0.5 to 1.6, and it predicted the changes between one laboratory's films no better than assuming none. In–Zn and In–Ga–Zn oxides read 0.45 to 0.75, and no oxide of Hf or Zr could be checked. Other temperatures are nearly unchecked, and the cold values can be much lower still, as Si₃N₄'s was at 100 K.", "at_300_k_w_per_m_k": 0.845, "along_x_y_and_z_at_300_k_w_per_m_k": [0.84, 0.802, 0.894], "by_temperature_w_per_m_k": {"100 K": 0.437, "150 K": 0.596, "200 K": 0.709, "250 K": 0.789, "300 K": 0.845, "400 K": 0.915, "500 K": 0.954, "600 K": 0.977}}, "dielectric_response": {"method": "Perturbation theory in r²SCAN+rVV10 by our DFT code, on a shifted 2×2×2 mesh, with the ions' part from the harmonic modes at Γ. One soft mode can dominate that part in a cell.", "known_error": "These weren't themselves checked against measurements. In 356 oxide cells both constants were a median 2% above those of a method in VASP, whose static constant erred by about 25% against measured oxides. That one was 1.6 to 1.8 times too high for five of nine films with much La or Zr, and only 0.4 to 0.6 of the four highest measured constants, those of Nb₂O₅, SrTa₂O₆, LaLuO₃ and a bismuth borate.", "electronic_dielectric_constant": 4.24, "static_dielectric_constant": 14.7, "mean_born_charges_e": {"O": -2.19, "Sn": 4.15, "Zr": 4.93}}, "notes_on_the_results": {"remarks": ["1 of the 6 melts showed Bragg peaks at first, and ended amorphous only when cooled again, faster."]}, "run_times": ["r²SCAN+rVV10 relaxation, perturbation theory with a field and Allen–Feldman sums in our DFT code (102 atoms): 745 s on 16 vCPUs (Intel Xeon)."]}